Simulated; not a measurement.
{"material": "amorphous SiO₂/largely crystalline HfO₂ with an oxide layer of 75% Al and 25% Gd", "family": "dipole layers between amorphous silica and largely crystalline hafnia", "design": {"dopant": "Al", "codopant": "Gd", "share": 25}, "added_cations_1e14_per_cm2": {"Al": 5.44, "Gd": 1.81}, "method": "Learned potentials made this structure. NEP89 quenched the two films, and PET-MAD relaxed them, and then, with every mass set to 25 u, melted the middle of the stack at 5000 K, held it at 3200 K for 4.5 ps, cooled it to 1400 K in 9 ps and then to 100 K, and relaxed it. r²SCAN in VASP at 420 eV (PAW, Γ point, dipole correction) then relaxed it for up to 12 steps, towards 0.12 eV/Å. Atoms tagged 0 stayed where the potentials put them, and those tagged 2 moved as one body. A threshold shift is the vacuum step of a blank, which is the same stack with a layer of HfO₂, less this stack's. The learned potential is poor for open 4f shells, so it melted Y in place of Gd, and only the DFT relaxation tells the two apart. There Gd is trivalent, with its 4f electrons held in the core, so their levels are left out of the gap. Our DFT code has no PAW file of Eu, Gd or Yb with 4f in the core, so VASP calculated these cells. The undoped ones are our DFT code's.", "check_against_measurements": "This method missed its check: for six elements, differences between mean shifts were 0.32 V off, where 0.25 was allowed and predicting no change gives 0.44. That supports a large change's direction, and not its size. The other quantities are unchecked. Measured with Al alone, in other stacks: +40 mV for each 10¹⁴/cm² (Suarez-Segovia et al., IEEE Electron Device Letters), and +0.12 V for 0.56 nm of its oxide (Zheng et al., IEEE Transactions on Electron Devices, 2022). Measured with Gd alone, in other stacks: about −0.35 V from a cap of unknown dose, though +0.11 V without the gate's silicon overlayer (Caraveo-Frescas et al., Applied Physics Letters, 2012).", "limits": "There is no silicon channel, gate metal or fixed charge, and the layer was put at the interface by hand. The potentials have no explicit long-range electrostatics. PET-MAD's energies favour large dipoles more than r²SCAN's do, so it probably exaggerates differences between layers. The slab's free faces can set its gap. The melt's height is fixed by an assumed volume for each oxide, which the added thickness mostly repeats.", "note": "This is one small glass. Its step scatters from glass to glass by 0.6 to 1.2 V, depending on the layer, so only the mean of many is a prediction. A state's shares are of its weight inside VASP's PAW spheres, and another division would give other shares.", "zero_of_the_shifts": "The blank only adds HfO₂ to HfO₂, which should shift nothing, yet its vacuum step lies 0.26 ± 0.05 V from that of the stack with no layer, for an unknown cause. So the zero of these shifts is unsure by about that much, and those from the blank were mostly more negative than the measured ones. This layer's mean shift is negative from the blank and positive from the stack with no layer, so the calculation doesn't show which way it moves a threshold.", "threshold_shift_of_all_cells_V": {"mean": -0.094, "standard_error": 0.076, "cells": 127, "mean_from_the_stack_with_no_layer": 0.171}, "r2SCAN": {"vacuum_step_hafnia_less_silica_eV": -1.355, "slab_gap_eV": 4.285, "highest_filled_state_shares": {"O": 0.95, "Si": 0.0, "Hf": 0.05, "Al": 0.0, "Gd": 0.0}, "lowest_empty_state_shares": {"O": 0.14, "Si": 0.0, "Hf": 0.8, "Al": 0.01, "Gd": 0.04}, "threshold_shift_V": -0.29, "largest_force_left_eV_per_angstrom": 0.11, "dopants": {"Al": {"effective_coordination_number": 3.94, "oxygen_bond_angstrom": 1.785, "share_of_its_oxygens_on_Si": 0.16, "share_of_its_oxygens_on_Hf": 0.74}, "Gd": {"effective_coordination_number": 5.06, "oxygen_bond_angstrom": 2.284, "share_of_its_oxygens_on_Si": 0.09, "share_of_its_oxygens_on_Hf": 0.73}}, "Si_O_Si_bridges": 46, "oxygens_on_one_Si": 4, "O_O_bonds": 0}, "structure_from_the_learned_potentials": {"cell_angstrom": [10.5, 10.5, 29.0], "elements": "O Si Si O O Si Si O O Si O O Si O O O O O Si O O O O O O O O O Si O O Si O O O Si Si O O O Si O O O Si O O Si O O Si Si Si O Si O O O O Si O O Si Si Si O Si Si O O O O O O Hf O Hf Hf O O O O Hf Hf O Hf O O O O O O Hf Hf O O Hf Hf O O Hf O O Hf Hf O O O O Hf Hf O O Hf O O Hf O O O O O Hf O O Hf O Hf O Hf O O O O Hf O O O Hf O O O O Hf O Al O O O O O Gd O Al O Gd O Al Al Al O Al O O", "tags": "01110100000101101000111101010101000000001111011110100011100101011101100111221122212122111222121122112212222111121121112212121211122222121122112111111111111111111111", "positions_angstrom": [[0.079, 10.281, 7.837], [9.892, 3.57, 10.831], [7.098, 5.727, 11.131], [0.754, 3.499, 9.937], [1.404, 2.57, 7.633], [7.082, 3.355, 9.294], [5.028, 10.358, 7.201], [2.867, 2.865, 5.523], [10.083, 4.404, 7.857], [9.795, 4.608, 6.245], [2.537, 8.238, 8.605], [8.605, 3.222, 9.9], [1.362, 2.436, 6.012], [9.144, 9.034, 11.784], [4.751, 0.372, 11.207], [9.0, 10.304, 5.678], [8.092, 6.915, 10.612], [5.268, 10.115, 8.78], [1.043, 3.939, 8.433], [8.203, 4.44, 5.894], [8.657, 9.102, 9.219], [5.747, 6.445, 11.6], [1.988, 2.256, 12.961], [0.808, 9.032, 10.27], [4.459, 1.349, 6.898], [8.403, 9.847, 15.896], [0.972, 0.906, 5.621], [4.316, 8.303, 10.444], [0.024, 10.211, 6.2], [2.302, 4.556, 11.871], [4.045, 9.175, 6.668], [4.774, 1.97, 10.962], [6.815, 3.069, 7.677], [0.403, 8.743, 5.678], [2.076, 5.134, 8.038], [9.358, 0.05, 8.889], [3.682, 5.298, 8.26], [0.218, 3.483, 5.485], [10.279, 6.094, 5.795], [7.656, 1.917, 5.558], [4.289, 6.787, 11.028], [1.158, 6.237, 13.421], [7.639, 4.954, 12.429], [3.264, 2.438, 10.444], [0.621, 7.326, 6.418], [3.932, 5.676, 9.849], [9.994, 2.475, 11.982], [5.237, 9.607, 10.316], [6.684, 9.205, 10.902], [2.228, 7.192, 6.208], [10.4, 9.906, 11.253], [4.264, 2.882, 6.369], [7.805, 0.562, 6.423], [8.265, 0.832, 7.968], [0.487, 1.643, 12.917], [6.069, 2.341, 10.078], [6.729, 4.855, 9.793], [6.435, 10.212, 6.419], [4.238, 3.925, 7.626], [1.112, 5.679, 11.836], [4.31, 6.599, 7.506], [1.268, 6.597, 10.476], [3.308, 7.849, 7.217], [2.938, 3.096, 11.938], [1.156, 7.77, 9.321], [9.848, 0.63, 10.284], [7.058, 3.302, 6.106], [8.104, 8.517, 10.628], [3.406, 6.855, 12.361], [5.545, 3.432, 5.49], [0.199, 7.421, 8.003], [10.144, 4.994, 11.608], [9.578, 7.378, 19.91], [4.381, 3.818, 19.849], [4.191, 3.777, 21.989], [0.31, 3.78, 23.464], [2.868, 7.374, 18.061], [9.766, 2.729, 15.824], [5.607, 5.532, 21.507], [3.077, 5.527, 21.701], [2.751, 0.276, 23.512], [9.153, 4.45, 15.001], [6.855, 2.026, 23.09], [0.284, 5.461, 19.248], [8.328, 5.528, 21.702], [6.856, 9.026, 23.09], [4.487, 0.172, 19.82], [0.538, 0.623, 16.448], [6.642, 4.468, 18.143], [8.001, 7.276, 23.514], [5.56, 3.78, 23.462], [5.604, 2.03, 21.504], [4.327, 2.026, 18.996], [1.606, 9.025, 23.091], [1.777, 5.93, 17.036], [9.627, 3.815, 19.919], [1.606, 5.526, 23.092], [4.193, 7.278, 21.991], [1.988, 9.143, 18.124], [2.366, 1.486, 18.59], [1.606, 2.026, 23.09], [0.31, 0.28, 23.463], [5.844, 8.629, 14.983], [9.443, 3.777, 21.99], [9.442, 7.279, 21.99], [0.309, 7.282, 23.466], [0.355, 2.031, 21.506], [7.225, 9.583, 18.539], [10.222, 1.664, 14.307], [8.304, 7.536, 18.286], [5.525, 5.494, 19.317], [3.078, 9.026, 21.702], [4.431, 5.869, 17.524], [5.265, 6.632, 15.852], [8.001, 0.276, 23.512], [1.407, 3.892, 18.863], [5.498, 8.954, 19.322], [1.555, 7.049, 19.525], [2.751, 7.274, 23.514], [3.077, 2.029, 21.701], [6.733, 7.166, 19.474], [8.328, 9.028, 21.702], [7.833, 0.745, 17.463], [2.752, 3.776, 23.515], [3.504, 7.725, 15.202], [9.442, 0.278, 21.989], [7.094, 7.292, 16.686], [0.304, 2.253, 19.375], [10.157, 0.297, 19.851], [4.191, 0.278, 21.989], [5.559, 0.282, 23.463], [0.357, 5.532, 21.507], [8.328, 2.028, 21.7], [5.559, 7.28, 23.465], [0.496, 8.965, 19.422], [0.356, 9.03, 21.506], [3.663, 0.315, 15.761], [9.727, 8.977, 17.853], [6.856, 5.526, 23.091], [5.606, 9.03, 21.507], [4.217, 7.304, 19.75], [9.392, 2.007, 17.859], [8.002, 3.776, 23.514], [2.3, 1.445, 16.59], [4.605, 8.608, 17.438], [4.334, 9.244, 15.737], [6.035, 1.595, 17.926], [8.42, 7.056, 14.444], [3.527, 5.22, 15.045], [9.576, 6.034, 17.678], [3.84, 3.066, 17.021], [10.461, 6.346, 15.503], [7.767, 2.095, 15.918], [7.878, 5.385, 14.096], [0.677, 0.099, 12.457], [6.066, 3.396, 16.421], [0.416, 8.326, 15.391], [7.572, 8.37, 15.282], [10.22, 9.596, 16.233], [2.715, 4.479, 16.5], [4.534, 2.845, 12.375], [2.881, 6.522, 13.967], [1.358, 3.276, 16.074], [6.346, 5.168, 15.03]]}, "structure_after_r2SCAN": {"cell_angstrom": [10.5, 10.5, 29.0], "elements": "O Si Si O O Si Si O O Si O O Si O O O O O Si O O O O O O O O O Si O O Si O O O Si Si O O O Si O O O Si O O Si O O Si Si Si O Si O O O O Si O O Si Si Si O Si Si O O O O O O Hf O Hf Hf O O O O Hf Hf O Hf O O O O O O Hf Hf O O Hf Hf O O Hf O O Hf Hf O O O O Hf Hf O O Hf O O Hf O O O O O Hf O O Hf O Hf O Hf O O O O Hf O O O Hf O O O O Hf O Al O O O O O Gd O Al O Gd O Al Al Al O Al O O", "tags": "01110100000101101000111101010101000000001111011110100011100101011101100111221122212122111222121122112212222111121121112212121211122222121122112111111111111111111111", "positions_angstrom": [[0.079, 10.281, 7.837], [9.807, 3.556, 10.758], [7.04, 5.758, 11.006], [0.699, 3.468, 9.911], [1.404, 2.57, 7.633], [7.006, 3.388, 9.27], [5.028, 10.358, 7.201], [2.867, 2.865, 5.523], [10.083, 4.404, 7.857], [9.795, 4.608, 6.245], [2.537, 8.238, 8.605], [8.508, 3.18, 9.874], [1.362, 2.436, 6.012], [9.128, 9.051, 11.776], [4.746, 0.412, 11.214], [9.0, 10.304, 5.678], [8.063, 6.946, 10.576], [5.268, 10.115, 8.78], [1.043, 3.939, 8.433], [8.203, 4.44, 5.894], [8.646, 9.113, 9.215], [5.722, 6.499, 11.531], [1.867, 2.289, 13.043], [0.802, 9.016, 10.279], [4.459, 1.349, 6.898], [7.984, 9.903, 15.622], [0.972, 0.906, 5.621], [4.266, 8.349, 10.475], [0.024, 10.211, 6.2], [2.157, 4.538, 11.852], [4.045, 9.175, 6.668], [4.683, 2.007, 10.986], [6.815, 3.069, 7.677], [0.403, 8.743, 5.678], [2.076, 5.134, 8.038], [9.358, 0.05, 8.889], [3.682, 5.298, 8.26], [0.218, 3.483, 5.485], [10.279, 6.094, 5.795], [7.656, 1.917, 5.558], [4.241, 6.812, 11.011], [0.957, 6.272, 13.261], [7.507, 4.863, 12.248], [3.144, 2.406, 10.499], [0.621, 7.326, 6.418], [3.9, 5.684, 9.846], [9.946, 2.51, 11.944], [5.213, 9.635, 10.324], [6.665, 9.237, 10.901], [2.228, 7.192, 6.208], [10.4, 9.904, 11.251], [4.264, 2.882, 6.369], [7.805, 0.562, 6.423], [8.265, 0.832, 7.968], [0.374, 1.644, 12.903], [5.929, 2.462, 10.077], [6.701, 4.935, 9.637], [6.435, 10.212, 6.419], [4.238, 3.925, 7.626], [0.972, 5.662, 11.721], [4.31, 6.599, 7.506], [1.24, 6.573, 10.401], [3.308, 7.849, 7.217], [2.814, 3.09, 11.982], [1.148, 7.781, 9.303], [9.855, 0.629, 10.278], [7.058, 3.302, 6.106], [8.082, 8.542, 10.623], [3.347, 6.798, 12.33], [5.545, 3.432, 5.49], [0.199, 7.421, 8.003], [10.004, 5.02, 11.451], [9.197, 7.409, 19.589], [4.01, 3.849, 19.524], [3.815, 3.804, 21.638], [-0.066, 3.806, 23.112], [2.5, 7.423, 17.773], [9.341, 2.775, 15.598], [5.231, 5.559, 21.155], [2.701, 5.554, 21.35], [2.375, 0.302, 23.161], [8.797, 4.493, 14.784], [6.479, 2.053, 22.738], [-0.087, 5.492, 18.918], [7.952, 5.554, 21.35], [6.48, 9.052, 22.738], [4.117, 0.191, 19.494], [0.085, 0.655, 16.4], [6.164, 4.525, 17.698], [7.624, 7.302, 23.162], [5.184, 3.807, 23.11], [5.228, 2.056, 21.153], [3.926, 2.048, 18.708], [1.23, 9.051, 22.74], [1.38, 5.972, 16.768], [9.287, 3.853, 19.592], [1.23, 5.552, 22.741], [3.817, 7.304, 21.639], [1.633, 9.194, 17.819], [1.945, 1.506, 18.363], [1.23, 2.053, 22.738], [-0.066, 0.306, 23.112], [5.443, 8.644, 14.705], [9.067, 3.804, 21.638], [9.066, 7.305, 21.638], [-0.067, 7.308, 23.114], [-0.021, 2.057, 21.155], [6.865, 9.625, 18.24], [9.962, 1.583, 14.205], [7.936, 7.552, 17.996], [5.135, 5.516, 18.984], [2.702, 9.053, 21.35], [4.013, 5.942, 17.294], [4.957, 6.673, 15.677], [7.625, 0.302, 23.161], [1.021, 3.931, 18.475], [5.145, 8.982, 19.019], [1.157, 7.102, 19.193], [2.375, 7.3, 23.163], [2.701, 2.055, 21.349], [6.335, 7.183, 19.127], [7.952, 9.054, 21.35], [7.396, 0.824, 17.182], [2.376, 3.803, 23.164], [3.141, 7.67, 15.07], [9.066, 0.304, 21.637], [6.752, 7.355, 16.382], [-0.082, 2.267, 19.038], [9.727, 0.324, 19.494], [3.815, 0.304, 21.637], [5.183, 0.308, 23.111], [-0.019, 5.558, 21.156], [7.952, 2.055, 21.348], [5.183, 7.307, 23.114], [0.118, 9.004, 19.077], [-0.02, 9.057, 21.154], [3.217, 0.302, 15.5], [9.38, 8.909, 17.508], [6.48, 5.552, 22.74], [5.23, 9.057, 21.155], [3.837, 7.35, 19.454], [8.911, 2.13, 17.596], [7.626, 3.802, 23.163], [1.867, 1.419, 16.362], [4.265, 8.64, 17.161], [3.939, 9.25, 15.469], [5.616, 1.631, 17.614], [8.041, 7.112, 14.154], [3.192, 5.104, 14.908], [9.177, 6.049, 17.388], [3.39, 3.022, 16.803], [10.12, 6.453, 15.226], [7.362, 2.104, 15.601], [7.539, 5.421, 13.892], [0.687, 0.123, 12.43], [5.554, 3.378, 15.974], [0.01, 8.471, 15.019], [7.184, 8.432, 14.971], [9.784, 9.673, 15.936], [2.25, 4.44, 16.336], [4.419, 2.869, 12.41], [2.648, 6.432, 13.849], [0.926, 3.249, 15.854], [5.975, 5.25, 14.729]]}, "run_times": ["melt and quench of 2 cells with the learned potential PET-MAD, 64 runs (164 atoms): 2,095 to 5,584 s each on 4 vCPUs (AMD EPYC, Intel Xeon).", "r²SCAN relaxation in VASP, 128 runs (164 atoms): 663 to 18,390 s each on 16 vCPUs (AMD EPYC, Intel Xeon).", "HSE06 single point in VASP, 4 runs (164 atoms): 1,049 to 1,639 s each on 16 vCPUs (AMD EPYC, Intel Xeon)."]}